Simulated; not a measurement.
{"formula": "TbVO4", "space_group": "I4_1/amd", "property": "relaxed structure and ground state", "method": {"name": "vdW-DF3-opt2", "program": "VASP 6.6.1", "in_general": "The crystal is relaxed with density functional theory in VASP, a plane-wave PAW code, using vdW-DF3-opt2, a nonlocal van der Waals functional, with spin. DFT starts from a learned potential's guess (PET-MAD or PET-OMat) where that lies near the starting structure, and from the starting structure too where the guess goes far. A few collinear magnetic orders are tried wherever a moment survives, and the relaxation keeps the starting symmetry unless such an order lowers it. All this is at 0 K, for perfectly ordered crystals, without zero-point energy, spin–orbit coupling or a Hubbard U. VASP gives the energies, forces and stresses, and our own optimiser moves the atoms and the cell, with the stress corrected for the finite cutoff.", "caveats": ["Holding 4f in the core can leave false steps in formation energy against La and Lu, which keep it in the valence. We haven't measured them in vdW-DF3-opt2. A frozen 4f shell overstates the lanthanides' contraction. In our r²SCAN tests against measured cells, insulators' volumes were typically 2% too large with Pr or Nd and 1 to 2% too small with Dy to Tm, against 0.5% too large with Y, La or Lu.", "Tb's filled 4f level can really lie above the anions' bands, and narrow the gap greatly. Tb₂O₃'s measured optical gap is 3.8 eV (quoted by Gillen et al., arXiv:1208.0503), while in our test HSE06 gave 5.1 with that shell frozen.", "Our PAW files hold the 4f electrons of Tb in the core, as those of a trivalent ion, so its 4f moments and levels are left out unless a method treats that shell by name."]}, "notes": ["Tb is calculated as trivalent, with its 4f electrons held in the core, so their moment and levels are left out."], "values": {"volume_Å3_per_atom": 13.45, "density_g_per_cm3": 5.64, "formation_energy_eV_per_atom": -3.234, "band_gap_eV": 2.89, "least_direct_gap_eV": 2.89, "magnetic_order_without_4f_moments": "none"}, "structure": {"origin_choice": 2, "cell": {"a": 7.16, "c": 6.295}, "sites": [["Tb", "4a", 0, 0.75, 0.125], ["V", "4b", 0, 0.25, 0.375], ["O", "16h", 0, 0.0659, 0.2009]], "relaxed_in": "vdW-DF3-opt2", "starting_structure": "a measured one from the Crystallography Open Database", "before_relaxation": {"space_group": "I4_1/amd", "origin_choice": 2, "cell": {"a": 7.177, "c": 6.329}, "sites": [["Tb", "4a", 0, 0.75, 0.125], ["V", "4b", 0, 0.25, 0.375], ["O", "16h", 0, 0.065, 0.201]]}}, "measured": ["Measured at an unlisted temperature: a = 7.177 Å and c = 6.329 Å (Fuess and Kallel, Journal of Solid State Chemistry 5, 11, 1972; COD 1526059). The relaxed volume is 1.0% smaller. In the measured cell, the relaxed fractional coordinates put every atom within 0.01 Å of its measured place."], "notes_on_the_results": {"notes": ["Relaxed TbVO₄: space group I4_1/amd, 12 atoms in the primitive cell, 13.45 Å³ per atom, 5.64 g/cm³", "Neighbours: Tb has 8 O (4 at 2.31 and 4 at 2.44 Å) [distorted TbO₈ triangular dodecahedron]. V has 4 O at 1.71 Å [VO₄ tetrahedron, angles 101 to 114°]. O has 1 V at 1.71 Å and 2 Tb at 2.31 and 2.44 Å. The shortest Tb–V distance is 3.15 Å, Tb–Tb 3.91 Å and V–V 3.91 Å.", "Formation energy: −3.234 eV per atom, from hcp Tb (space group P6_3/mmc), bcc V (space group Im-3m) and O₂ molecules.", "Holding 4f in the core can leave false steps in formation energy against La and Lu, which keep it in the valence. We haven't measured them in vdW-DF3-opt2. A frozen 4f shell overstates the lanthanides' contraction. In our r²SCAN tests against measured cells, insulators' volumes were typically 2% too large with Pr or Nd and 1 to 2% too small with Dy to Tm, against 0.5% too large with Y, La or Lu. Tb's filled 4f level can really lie above the anions' bands, and narrow the gap greatly. Tb₂O₃'s measured optical gap is 3.8 eV (quoted by Gillen et al., arXiv:1208.0503), while in our test HSE06 gave 5.1 with that shell frozen.", "Magnetism: no moments survive from a start with parallel spins. Tb's 4f moment is left out, since its 4f electrons are held in the core.", "Band gap (vdW-DF3-opt2): 2.89 eV, direct, at Γ."]}, "run_times": {"this_calculation": ["VASP, vdW-DF3-opt2 single point, 2 runs (12 atoms): 35 s (3×3×3 k-mesh, spin-polarised, light settings) and 2.3 min (5×5×5 k-mesh) on 16 vCPUs.", "The learned potential PET-OMat, finite-difference Hessian to precondition DFT's relaxation (12 atoms): 12 s on 4 vCPUs (AMD EPYC).", "VASP, vdW-DF3-opt2 relaxation (12 atoms, 3×3×3 k-mesh, 3 steps): 1.7 min on 16 vCPUs (AMD EPYC).", "VASP, vdW-DF3-opt2 single point with band energies (12 atoms, 4×4×4 k-mesh, bands at 79 k-points): 2.2 min on 16 vCPUs (AMD EPYC).", "Together these used 1.8 vCPU-hours."]}}